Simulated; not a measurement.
{"material": "amorphous Ti₀.₈Al₀.₂O₁.₆₃N₀.₁₈ on GaN", "family": "amorphous insulators on GaN and silicon carbide", "design": {"channel": "GaN", "host": "Ti", "guest": "Al", "share": 0.2, "nitrogen": 0.1}, "what": "one periodic stack of amorphous Ti₀.₈Al₀.₂O₁.₆₃N₀.₁₈ and GaN(0001), with two interfaces", "formula": "Al8Ga120Ti32H18N128O73", "method": "Quenched from the melt with the learned potential PET-MAD, and partly relaxed in r²SCAN with the channel's inner planes held. The barriers use this stack's line-up, HSE06 edges for the channel, and dielectric-dependent PBE0 edges for the vibrating glass. The channel is two mirrored halves, whose backs are capped with hydrogen and face each other across a gap.", "check_against_measurements": {"summary": "Barriers for holes were compared with 18 photoemission values from three groups, mostly of simple oxides on GaN. A change of insulator within one group's values was 0.63 eV off, against 1.03 eV for predicting no change, but among the metal oxides alone it was hardly better than predicting no change. Barriers for electrons failed the same check (1.6 eV off, no better than no change), and oxynitrides, the interface's own dipole and the other properties are unchecked.", "properties": {"barrier for holes": {"bar": "missed, with an error in a change of 0.63 eV, where 0.5 was allowed and predicting no change gives 1.03", "least_change_taken_as_resolved": "0.65 eV"}}, "failed": {"barrier for electrons": "an error in a change of 1.63 eV, against a bar of 0.50 and 1.60 for predicting no change"}}, "known_limit": "Against 12 measured cases on GaN and SiC, ten of this method's conduction edges were within about 0.8 eV, as often high as low. MgO's was about 3 eV too low, and that of an oxide of Al and Ti 1.5 eV too high. So a change in the barrier for electrons between insulators was no better than predicting none.", "caveats": ["By our own rule, a cell is partly crystallised if its cations' strongest Bragg peak is over half a perfect crystal's. Glassy ones have 0.15 to 0.4 of it, and some lie between.", "The hybrid's gaps of these glasses can miss those of real films by about 2 eV either way. Silica's is 9.9 eV against a measured 8.9 (Afanas'ev and Stesmans, 2000), and MgO's barriers on GaN are 2.3 eV for holes and 0.1 for electrons, against a measured 1.2 and 2.8 (Supardan and colleagues, 2019)."], "why_null": "On GaN, this method put the conduction edge about 3 eV too low for MgO, and 1.5 eV too high for an oxide of Al and Ti, so it gives no barrier for electrons for insulators like those.", "against_photoemission": "This very pair wasn't compared. In the check's TiO₂ on GaN, the insulator's conduction edge over the channel's valence edge is 0.53 eV above one group's measured value, and the barrier for holes is 0.34 eV above one group's measured value. Nitrogen moves the valence edge, and this design may miss by another amount.", "quench_ps": 13.8, "partly_crystallised": false, "strongest_bragg_peak_of_the_cations": 0.235, "barriers_ev": {"electrons": null, "holes": 0.724}, "r2scan_gap_at_one_k_point_ev": 2.09, "largest_force_left_ev_angstrom": 0.046, "structure_from_learned_potential": {"lattice_angstrom": [[9.567, 5.524, 0.0], [-9.567, 5.524, 0.0], [0.0, 0.0, 45.506]], "sites_fractional": [["Ga", 0.9903, 0.4996, 0.6154], ["Ga", 0.1636, 0.8316, 0.6175], ["Ga", 0.0031, 0.0071, 0.6173], ["Ga", 0.1641, 0.3464, 0.6168], ["Ga", 0.3131, 0.6446, 0.6169], ["Ga", 0.3294, 0.1711, 0.6153], ["Ga", 0.498, 0.5017, 0.6148], ["Ga", 0.66, 0.8322, 0.6177], ["Ga", 0.487, 0.9912, 0.6174], ["Ga", 0.6585, 0.3292, 0.6145], ["Ga", 0.8239, 0.666, 0.617], ["Ga", 0.8225, 0.1608, 0.6154], ["N", 0.1593, 0.6637, 0.6022], ["N", 0.3265, 0.0001, 0.6027], ["N", 0.1649, 0.1775, 0.6023], ["N", 0.333, 0.4976, 0.5997], ["N", 0.4865, 0.8221, 0.6044], ["N", 0.4973, 0.3358, 0.6012], ["N", 0.6636, 0.6708, 0.6019], ["N", 0.83, 0.9966, 0.6031], ["N", 0.6547, 0.1595, 0.6021], ["N", 0.8246, 0.4998, 0.6018], ["N", 0.996, 0.8328, 0.6045], ["N", 0.9888, 0.3299, 0.603], ["Ga", 0.1664, 0.6667, 0.5594], ["Ga", 0.3327, 0.9999, 0.5597], ["Ga", 0.1667, 0.1687, 0.5596], ["Ga", 0.3335, 0.4998, 0.5582], ["Ga", 0.4982, 0.8313, 0.5604], ["Ga", 0.4996, 0.3339, 0.5589], ["Ga", 0.6665, 0.6675, 0.5594], ["Ga", 0.8331, 0.9989, 0.5599], ["Ga", 0.6648, 0.1655, 0.5593], ["Ga", 0.8323, 0.5003, 0.5592], ["Ga", 0.9996, 0.8332, 0.5604], ["Ga", 0.9989, 0.3327, 0.5596], ["N", 0.0, 0.5, 0.5454], ["N", 0.1667, 0.8333, 0.5454], ["N", 0.0, 0.0, 0.5454], ["N", 0.1667, 0.3333, 0.5454], ["N", 0.3333, 0.6667, 0.5454], ["N", 0.3333, 0.1667, 0.5454], ["N", 0.5, 0.5, 0.5454], ["N", 0.6667, 0.8333, 0.5454], ["N", 0.5, 0.0, 0.5454], ["N", 0.6667, 0.3333, 0.5454], ["N", 0.8333, 0.6667, 0.5454], ["N", 0.8333, 0.1667, 0.5454], ["Ga", 0.0, 0.5, 0.5024], ["Ga", 0.1667, 0.8333, 0.5024], ["Ga", 0.0, 0.0, 0.5024], ["Ga", 0.1667, 0.3333, 0.5024], ["Ga", 0.3333, 0.6667, 0.5024], ["Ga", 0.3333, 0.1667, 0.5024], ["Ga", 0.5, 0.5, 0.5024], ["Ga", 0.6667, 0.8333, 0.5024], ["Ga", 0.5, 0.0, 0.5024], ["Ga", 0.6667, 0.3333, 0.5024], ["Ga", 0.8333, 0.6667, 0.5024], ["Ga", 0.8333, 0.1667, 0.5024], ["N", 0.1667, 0.6667, 0.4884], ["N", 0.3333, 1.0, 0.4884], ["N", 0.1667, 0.1667, 0.4884], ["N", 0.3333, 0.5, 0.4884], ["N", 0.5, 0.8333, 0.4884], ["N", 0.5, 0.3333, 0.4884], ["N", 0.6667, 0.6667, 0.4884], ["N", 0.8333, 1.0, 0.4884], ["N", 0.6667, 0.1667, 0.4884], ["N", 0.8333, 0.5, 0.4884], ["N", 0.0, 0.8333, 0.4884], ["N", 1.0, 0.3333, 0.4884], ["Ga", 0.1667, 0.6667, 0.4453], ["Ga", 0.3333, 1.0, 0.4453], ["Ga", 0.1667, 0.1667, 0.4453], ["Ga", 0.3333, 0.5, 0.4453], ["Ga", 0.5, 0.8333, 0.4453], ["Ga", 0.5, 0.3333, 0.4453], ["Ga", 0.6667, 0.6667, 0.4453], ["Ga", 0.8333, 1.0, 0.4453], ["Ga", 0.6667, 0.1667, 0.4453], ["Ga", 0.8333, 0.5, 0.4453], ["Ga", 0.0, 0.8333, 0.4453], ["Ga", 1.0, 0.3333, 0.4453], ["N", 0.0, 0.5, 0.4313], ["N", 0.1667, 0.8333, 0.4313], ["N", 0.0, 0.0, 0.4313], ["N", 0.1667, 0.3333, 0.4313], ["N", 0.3333, 0.6667, 0.4313], ["N", 0.3333, 0.1667, 0.4313], ["N", 0.5, 0.5, 0.4313], ["N", 0.6667, 0.8333, 0.4313], ["N", 0.5, 0.0, 0.4313], ["N", 0.6667, 0.3333, 0.4313], ["N", 0.8333, 0.6667, 0.4313], ["N", 0.8333, 0.1667, 0.4313], ["Ga", 0.0, 0.5, 0.3883], ["Ga", 0.1667, 0.8333, 0.3883], ["Ga", 0.0, 0.0, 0.3883], ["Ga", 0.1667, 0.3333, 0.3883], ["Ga", 0.3333, 0.6667, 0.3883], ["Ga", 0.3333, 0.1667, 0.3883], ["Ga", 0.5, 0.5, 0.3883], ["Ga", 0.6667, 0.8333, 0.3883], ["Ga", 0.5, 0.0, 0.3883], ["Ga", 0.6667, 0.3333, 0.3883], ["Ga", 0.8333, 0.6667, 0.3883], ["Ga", 0.8333, 0.1667, 0.3883], ["N", 0.1667, 0.6667, 0.3742], ["N", 0.3333, 1.0, 0.3742], ["N", 0.1667, 0.1667, 0.3742], ["N", 0.3333, 0.5, 0.3742], ["N", 0.5, 0.8333, 0.3742], ["N", 0.5, 0.3333, 0.3742], ["N", 0.6667, 0.6667, 0.3742], ["N", 0.8333, 1.0, 0.3742], ["N", 0.6667, 0.1667, 0.3742], ["N", 0.8333, 0.5, 0.3742], ["N", 0.0, 0.8333, 0.3742], ["N", 1.0, 0.3333, 0.3742], ["H", 0.3333, 1.0, 0.3518], ["H", 0.1667, 0.1667, 0.3518], ["H", 0.3333, 0.5, 0.3518], ["H", 0.5, 0.8333, 0.3518], ["H", 0.6667, 0.6667, 0.3518], ["H", 0.6667, 0.1667, 0.3518], ["H", 0.8333, 0.5, 0.3518], ["H", 0.0, 0.8333, 0.3518], ["H", 1.0, 0.3333, 0.3518], ["Ga", 0.9982, 0.5006, 0.0013], ["Ga", 0.1733, 0.842, 0.9989], ["Ga", 0.0112, 0.0075, 0.9975], ["Ga", 0.166, 0.3374, 0.0013], ["Ga", 0.3351, 0.6677, 0.9998], ["Ga", 0.3408, 0.1709, 0.0014], ["Ga", 0.4995, 0.5026, 0.0012], ["Ga", 0.6735, 0.8374, 0.0013], ["Ga", 0.5046, 0.9994, 0.999], ["Ga", 0.6661, 0.3355, 0.9993], ["Ga", 0.8349, 0.6681, 0.0011], ["Ga", 0.8335, 0.1707, 0.0002], ["N", 0.1672, 0.6707, 0.0132], ["N", 0.34, 0.0031, 0.0144], ["N", 0.1726, 0.1724, 0.0139], ["N", 0.3343, 0.5028, 0.0149], ["N", 0.5036, 0.8335, 0.0144], ["N", 0.5037, 0.3391, 0.0148], ["N", 0.6671, 0.668, 0.0147], ["N", 0.8433, 0.0068, 0.0129], ["N", 0.6646, 0.1677, 0.014], ["N", 0.8324, 0.501, 0.0146], ["N", 0.005, 0.8387, 0.0129], ["N", 0.9979, 0.3345, 0.0154], ["Ga", 0.1669, 0.6676, 0.0565], ["Ga", 0.3346, 0.0001, 0.057], ["Ga", 0.1672, 0.1672, 0.0568], ["Ga", 0.3336, 0.5006, 0.0574], ["Ga", 0.5003, 0.8335, 0.057], ["Ga", 0.5009, 0.3342, 0.0573], ["Ga", 0.6665, 0.6667, 0.0574], ["Ga", 0.8357, 0.0016, 0.0565], ["Ga", 0.6659, 0.1666, 0.0568], ["Ga", 0.8329, 0.4996, 0.0572], ["Ga", 0.0014, 0.8347, 0.0564], ["Ga", 0.9994, 0.3332, 0.0576], ["N", 0.0, 0.5, 0.0711], ["N", 0.1667, 0.8333, 0.0711], ["N", 0.0, 0.0, 0.0711], ["N", 0.1667, 0.3333, 0.0711], ["N", 0.3333, 0.6667, 0.0711], ["N", 0.3333, 0.1667, 0.0711], ["N", 0.5, 0.5, 0.0711], ["N", 0.6667, 0.8333, 0.0711], ["N", 0.5, 0.0, 0.0711], ["N", 0.6667, 0.3333, 0.0711], ["N", 0.8333, 0.6667, 0.0711], ["N", 0.8333, 0.1667, 0.0711], ["Ga", 0.0, 0.5, 0.1141], ["Ga", 0.1667, 0.8333, 0.1141], ["Ga", 0.0, 0.0, 0.1141], ["Ga", 0.1667, 0.3333, 0.1141], ["Ga", 0.3333, 0.6667, 0.1141], ["Ga", 0.3333, 0.1667, 0.1141], ["Ga", 0.5, 0.5, 0.1141], ["Ga", 0.6667, 0.8333, 0.1141], ["Ga", 0.5, 0.0, 0.1141], ["Ga", 0.6667, 0.3333, 0.1141], ["Ga", 0.8333, 0.6667, 0.1141], ["Ga", 0.8333, 0.1667, 0.1141], ["N", 0.1667, 0.6667, 0.1282], ["N", 0.3333, 1.0, 0.1282], ["N", 0.1667, 0.1667, 0.1282], ["N", 0.3333, 0.5, 0.1282], ["N", 0.5, 0.8333, 0.1282], ["N", 0.5, 0.3333, 0.1282], ["N", 0.6667, 0.6667, 0.1282], ["N", 0.8333, 1.0, 0.1282], ["N", 0.6667, 0.1667, 0.1282], ["N", 0.8333, 0.5, 0.1282], ["N", 0.0, 0.8333, 0.1282], ["N", 1.0, 0.3333, 0.1282], ["Ga", 0.1667, 0.6667, 0.1712], ["Ga", 0.3333, 1.0, 0.1712], ["Ga", 0.1667, 0.1667, 0.1712], ["Ga", 0.3333, 0.5, 0.1712], ["Ga", 0.5, 0.8333, 0.1712], ["Ga", 0.5, 0.3333, 0.1712], ["Ga", 0.6667, 0.6667, 0.1712], ["Ga", 0.8333, 1.0, 0.1712], ["Ga", 0.6667, 0.1667, 0.1712], ["Ga", 0.8333, 0.5, 0.1712], ["Ga", 0.0, 0.8333, 0.1712], ["Ga", 1.0, 0.3333, 0.1712], ["N", 0.0, 0.5, 0.1853], ["N", 0.1667, 0.8333, 0.1853], ["N", 0.0, 0.0, 0.1853], ["N", 0.1667, 0.3333, 0.1853], ["N", 0.3333, 0.6667, 0.1853], ["N", 0.3333, 0.1667, 0.1853], ["N", 0.5, 0.5, 0.1853], ["N", 0.6667, 0.8333, 0.1853], ["N", 0.5, 0.0, 0.1853], ["N", 0.6667, 0.3333, 0.1853], ["N", 0.8333, 0.6667, 0.1853], ["N", 0.8333, 0.1667, 0.1853], ["Ga", 0.0, 0.5, 0.2283], ["Ga", 0.1667, 0.8333, 0.2283], ["Ga", 0.0, 0.0, 0.2283], ["Ga", 0.1667, 0.3333, 0.2283], ["Ga", 0.3333, 0.6667, 0.2283], ["Ga", 0.3333, 0.1667, 0.2283], ["Ga", 0.5, 0.5, 0.2283], ["Ga", 0.6667, 0.8333, 0.2283], ["Ga", 0.5, 0.0, 0.2283], ["Ga", 0.6667, 0.3333, 0.2283], ["Ga", 0.8333, 0.6667, 0.2283], ["Ga", 0.8333, 0.1667, 0.2283], ["N", 0.1667, 0.6667, 0.2424], ["N", 0.3333, 1.0, 0.2424], ["N", 0.1667, 0.1667, 0.2424], ["N", 0.3333, 0.5, 0.2424], ["N", 0.5, 0.8333, 0.2424], ["N", 0.5, 0.3333, 0.2424], ["N", 0.6667, 0.6667, 0.2424], ["N", 0.8333, 1.0, 0.2424], ["N", 0.6667, 0.1667, 0.2424], ["N", 0.8333, 0.5, 0.2424], ["N", 0.0, 0.8333, 0.2424], ["N", 1.0, 0.3333, 0.2424], ["H", 0.3333, 1.0, 0.2648], ["H", 0.1667, 0.1667, 0.2648], ["H", 0.3333, 0.5, 0.2648], ["H", 0.5, 0.8333, 0.2648], ["H", 0.6667, 0.6667, 0.2648], ["H", 0.6667, 0.1667, 0.2648], ["H", 0.8333, 0.5, 0.2648], ["H", 0.0, 0.8333, 0.2648], ["H", 1.0, 0.3333, 0.2648], ["Ti", 0.4121, 0.3891, 0.7335], ["Ti", 0.1121, 0.0043, 0.8679], ["O", 0.888, 0.6672, 0.7527], ["N", 0.2837, 0.326, 0.6984], ["O", 0.9248, 0.4807, 0.8385], ["O", 0.7023, 0.8495, 0.961], ["O", 0.8239, 0.6771, 0.9616], ["O", 0.6546, 0.8296, 0.6598], ["O", 0.2255, 0.8916, 0.9588], ["O", 0.1543, 0.9053, 0.7635], ["O", 0.1567, 0.6719, 0.9186], ["Ti", 0.3186, 0.8103, 0.9398], ["O", 0.6092, 0.5091, 0.7488], ["Ti", 0.6025, 0.0608, 0.7351], ["O", 0.2232, 0.5521, 0.708], ["O", 0.1022, 0.1482, 0.8972], ["Ti", 0.9604, 0.4401, 0.8023], ["O", 0.4746, 0.9632, 0.6582], ["O", 0.4939, 0.5365, 0.6545], ["O", 0.2477, 0.7456, 0.8629], ["O", 0.6091, 0.9189, 0.8536], ["O", 0.921, 0.628, 0.8805], ["Ti", 0.411, 0.6955, 0.7347], ["O", 0.3587, 0.1955, 0.6549], ["O", 0.4843, 0.4905, 0.9594], ["Ti", 0.9527, 0.66, 0.8345], ["O", 0.6287, 0.4056, 0.8554], ["Al", 0.5125, 0.355, 0.9408], ["Ti", 0.2887, 0.0555, 0.7444], ["N", 0.3685, 0.9145, 0.8192], ["Ti", 0.4387, 0.8959, 0.8648], ["Ti", 0.4976, 0.2156, 0.6813], ["Ti", 0.4443, 0.5499, 0.8364], ["O", 0.5929, 0.1275, 0.6989], ["O", 0.141, 0.4681, 0.7988], ["Ti", 0.2738, 0.7295, 0.8054], ["O", 0.9091, 0.9691, 0.8629], ["O", 0.066, 0.8383, 0.8497], ["Al", 0.9132, 0.024, 0.9008], ["Ti", 0.6179, 0.9111, 0.9323], ["N", 0.999, 0.5042, 0.7562], ["N", 0.328, 0.6618, 0.958], ["O", 0.5643, 0.7194, 0.9197], ["O", 0.7563, 0.0416, 0.7153], ["O", 0.2795, 0.4711, 0.9138], ["O", 0.8317, 0.4727, 0.7067], ["Al", 0.2655, 0.3257, 0.8939], ["O", 0.8699, 0.8553, 0.9144], ["O", 0.4453, 0.0538, 0.7513], ["O", 0.7487, 0.7283, 0.7089], ["O", 0.3226, 0.414, 0.8595], ["Ti", 0.3347, 0.4894, 0.6808], ["O", 0.6011, 0.6669, 0.8564], ["Al", 0.5817, 0.8354, 0.7907], ["O", 0.3289, 0.2331, 0.7548], ["Ti", 0.8225, 0.4687, 0.7462], ["Ti", 0.3964, 0.0854, 0.8316], ["O", 0.9565, 0.5126, 0.6554], ["O", 0.9789, 0.2966, 0.6912], ["O", 0.4868, 0.6204, 0.7038], ["Ti", 0.0693, 0.4715, 0.6818], ["O", 0.7676, 0.1116, 0.6541], ["O", 0.3657, 0.2682, 0.914], ["O", 0.5484, 0.2232, 0.81], ["Ti", 0.7361, 0.7155, 0.934], ["O", 0.1449, 0.3629, 0.9627], ["O", 0.1578, 0.7564, 0.7152], ["O", 0.3399, 0.4975, 0.7516], ["O", 0.2501, 0.1148, 0.8436], ["N", 0.1996, 0.483, 0.6503], ["N", 0.2829, 0.7127, 0.7637], ["O", 0.0612, 0.0502, 0.6552], ["O", 0.0804, 0.0409, 0.958], ["O", 0.7345, 0.3285, 0.9046], ["O", 0.6592, 0.3444, 0.9584], ["O", 0.4599, 0.8612, 0.7125], ["Ti", 0.2968, 0.8793, 0.6891], ["O", 0.1936, 0.8185, 0.6569], ["Ti", 0.8266, 0.3264, 0.9395], ["O", 0.8487, 0.246, 0.8057], ["O", 0.7993, 0.1793, 0.9606], ["Ti", 0.74, 0.4732, 0.8878], ["Al", 0.7979, 0.493, 0.6707], ["O", 0.9806, 0.3548, 0.9156], ["Ti", 0.6854, 0.1967, 0.7896], ["N", 0.293, 0.0427, 0.7015], ["Al", 0.64, 0.6726, 0.6767], ["Ti", 0.726, 0.8517, 0.847], ["Ti", 0.2236, 0.0724, 0.9354], ["Ti", 0.1033, 0.7223, 0.7532], ["O", 0.9725, 0.4797, 0.9607], ["O", 0.3771, 0.1842, 0.9612], ["O", 0.5026, 0.4689, 0.8092], ["Ti", 0.6459, 0.9911, 0.6778], ["O", 0.0424, 0.0792, 0.7134], ["O", 0.7716, 0.63, 0.6573], ["O", 0.7927, 0.6308, 0.8201], ["O", 0.4321, 0.6976, 0.8133], ["O", 0.4647, 0.0696, 0.8664], ["O", 0.5241, 0.3406, 0.7067], ["Ti", 0.1755, 0.1242, 0.6862], ["Al", 0.4174, 0.5814, 0.9374], ["Ti", 0.126, 0.4743, 0.9368], ["O", 0.7622, 0.0287, 0.9104], ["O", 0.6568, 0.3351, 0.6557], ["Ti", 0.6451, 0.4395, 0.8169], ["O", 0.7674, 0.4163, 0.7889], ["N", 0.1797, 0.9429, 0.9007], ["Ti", 0.119, 0.7564, 0.8878], ["O", 0.622, 0.0068, 0.7786], ["O", 0.076, 0.6762, 0.803], ["O", 0.731, 0.8544, 0.8083], ["O", 0.5086, 0.9562, 0.9587], ["O", 0.7205, 0.2433, 0.7496], ["Al", 0.9459, 0.1649, 0.7184], ["O", 0.0342, 0.278, 0.7485], ["Ti", 0.728, 0.6896, 0.7458], ["O", 0.6475, 0.5169, 0.9157], ["O", 0.5813, 0.7562, 0.7563], ["O", 0.4459, 0.8691, 0.9069], ["Ti", 0.1507, 0.4535, 0.7579]]}, "structure_after_r2scan": {"lattice_angstrom": [[9.567, 5.524, 0.0], [-9.567, 5.524, 0.0], [0.0, 0.0, 45.506]], "sites_fractional": [["Ga", 0.9935, 0.4985, 0.6153], ["Ga", 0.1673, 0.8299, 0.6177], ["Ga", 0.0064, 0.006, 0.6176], ["Ga", 0.1679, 0.3459, 0.617], ["Ga", 0.3168, 0.6447, 0.6172], ["Ga", 0.3325, 0.1693, 0.6157], ["Ga", 0.5005, 0.5005, 0.6145], ["Ga", 0.6637, 0.8309, 0.6176], ["Ga", 0.4908, 0.9905, 0.6177], ["Ga", 0.6614, 0.3278, 0.6145], ["Ga", 0.8268, 0.6637, 0.617], ["Ga", 0.826, 0.1598, 0.6154], ["N", 0.1623, 0.6622, 0.6022], ["N", 0.3296, 0.9986, 0.6027], ["N", 0.1686, 0.1765, 0.6025], ["N", 0.3358, 0.4974, 0.5997], ["N", 0.4903, 0.8219, 0.6045], ["N", 0.4998, 0.3342, 0.6013], ["N", 0.6669, 0.6694, 0.6019], ["N", 0.8334, 0.9956, 0.6031], ["N", 0.6581, 0.1584, 0.6022], ["N", 0.8276, 0.4984, 0.6017], ["N", 0.9992, 0.8315, 0.6048], ["N", 0.9925, 0.3294, 0.603], ["Ga", 0.1668, 0.6666, 0.5595], ["Ga", 0.3332, 0.9998, 0.5598], ["Ga", 0.1673, 0.1689, 0.5598], ["Ga", 0.3337, 0.4998, 0.5582], ["Ga", 0.4984, 0.8312, 0.5605], ["Ga", 0.4998, 0.3337, 0.559], ["Ga", 0.667, 0.6675, 0.5594], ["Ga", 0.8335, 0.9988, 0.5599], ["Ga", 0.6651, 0.1652, 0.5594], ["Ga", 0.8326, 0.5003, 0.5592], ["Ga", 0.0, 0.833, 0.5606], ["Ga", 0.9994, 0.3326, 0.5597], ["N", 0.0, 0.5, 0.5454], ["N", 0.1667, 0.8333, 0.5454], ["N", 0.0, 0.0, 0.5454], ["N", 0.1667, 0.3333, 0.5454], ["N", 0.3333, 0.6667, 0.5454], ["N", 0.3333, 0.1667, 0.5454], ["N", 0.5, 0.5, 0.5454], ["N", 0.6667, 0.8333, 0.5454], ["N", 0.5, 0.0, 0.5454], ["N", 0.6667, 0.3333, 0.5454], ["N", 0.8333, 0.6667, 0.5454], ["N", 0.8333, 0.1667, 0.5454], ["Ga", 0.0, 0.5, 0.5024], ["Ga", 0.1667, 0.8333, 0.5024], ["Ga", 0.0, 0.0, 0.5024], ["Ga", 0.1667, 0.3333, 0.5024], ["Ga", 0.3333, 0.6667, 0.5024], ["Ga", 0.3333, 0.1667, 0.5024], ["Ga", 0.5, 0.5, 0.5024], ["Ga", 0.6667, 0.8333, 0.5024], ["Ga", 0.5, 0.0, 0.5024], ["Ga", 0.6667, 0.3333, 0.5024], ["Ga", 0.8333, 0.6667, 0.5024], ["Ga", 0.8333, 0.1667, 0.5024], ["N", 0.1667, 0.6667, 0.4884], ["N", 0.3333, 1.0, 0.4884], ["N", 0.1667, 0.1667, 0.4884], ["N", 0.3333, 0.5, 0.4884], ["N", 0.5, 0.8333, 0.4884], ["N", 0.5, 0.3333, 0.4884], ["N", 0.6667, 0.6667, 0.4884], ["N", 0.8333, 1.0, 0.4884], ["N", 0.6667, 0.1667, 0.4884], ["N", 0.8333, 0.5, 0.4884], ["N", 0.0, 0.8333, 0.4884], ["N", 1.0, 0.3333, 0.4884], ["Ga", 0.1667, 0.6667, 0.4453], ["Ga", 0.3333, 1.0, 0.4453], ["Ga", 0.1667, 0.1667, 0.4453], ["Ga", 0.3333, 0.5, 0.4453], ["Ga", 0.5, 0.8333, 0.4453], ["Ga", 0.5, 0.3333, 0.4453], ["Ga", 0.6667, 0.6667, 0.4453], ["Ga", 0.8333, 1.0, 0.4453], ["Ga", 0.6667, 0.1667, 0.4453], ["Ga", 0.8333, 0.5, 0.4453], ["Ga", 0.0, 0.8333, 0.4453], ["Ga", 1.0, 0.3333, 0.4453], ["N", 0.0, 0.5, 0.4313], ["N", 0.1667, 0.8333, 0.4313], ["N", 0.0, 0.0, 0.4313], ["N", 0.1667, 0.3333, 0.4313], ["N", 0.3333, 0.6667, 0.4313], ["N", 0.3333, 0.1667, 0.4313], ["N", 0.5, 0.5, 0.4313], ["N", 0.6667, 0.8333, 0.4313], ["N", 0.5, 0.0, 0.4313], ["N", 0.6667, 0.3333, 0.4313], ["N", 0.8333, 0.6667, 0.4313], ["N", 0.8333, 0.1667, 0.4313], ["Ga", 0.0, 0.5, 0.3883], ["Ga", 0.1667, 0.8333, 0.3883], ["Ga", 0.0, 0.0, 0.3883], ["Ga", 0.1667, 0.3333, 0.3883], ["Ga", 0.3333, 0.6667, 0.3883], ["Ga", 0.3333, 0.1667, 0.3883], ["Ga", 0.5, 0.5, 0.3883], ["Ga", 0.6667, 0.8333, 0.3883], ["Ga", 0.5, 0.0, 0.3883], ["Ga", 0.6667, 0.3333, 0.3883], ["Ga", 0.8333, 0.6667, 0.3883], ["Ga", 0.8333, 0.1667, 0.3883], ["N", 0.1667, 0.6667, 0.3742], ["N", 0.3333, 1.0, 0.3742], ["N", 0.1667, 0.1667, 0.3742], ["N", 0.3333, 0.5, 0.3742], ["N", 0.5, 0.8333, 0.3742], ["N", 0.5, 0.3333, 0.3742], ["N", 0.6667, 0.6667, 0.3742], ["N", 0.8333, 1.0, 0.3742], ["N", 0.6667, 0.1667, 0.3742], ["N", 0.8333, 0.5, 0.3742], ["N", 0.0, 0.8333, 0.3742], ["N", 1.0, 0.3333, 0.3742], ["H", 0.3333, 1.0, 0.3518], ["H", 0.1667, 0.1667, 0.3518], ["H", 0.3333, 0.5, 0.3518], ["H", 0.5, 0.8333, 0.3518], ["H", 0.6667, 0.6667, 0.3518], ["H", 0.6667, 0.1667, 0.3518], ["H", 0.8333, 0.5, 0.3518], ["H", 0.0, 0.8333, 0.3518], ["H", 1.0, 0.3333, 0.3518], ["Ga", 0.9986, 0.4997, 0.0015], ["Ga", 0.1734, 0.839, 0.9998], ["Ga", 0.0122, 0.0071, 0.997], ["Ga", 0.1665, 0.3366, 0.0011], ["Ga", 0.3357, 0.6664, 0.0001], ["Ga", 0.3403, 0.1692, 0.0003], ["Ga", 0.5, 0.5015, 0.001], ["Ga", 0.6735, 0.8363, 0.0012], ["Ga", 0.5051, 0.9984, 0.9989], ["Ga", 0.6665, 0.3348, 0.9994], ["Ga", 0.8353, 0.6678, 0.0011], ["Ga", 0.8341, 0.1699, 0.0004], ["N", 0.1677, 0.6684, 0.0137], ["N", 0.3411, 0.0034, 0.0143], ["N", 0.1732, 0.1714, 0.0136], ["N", 0.335, 0.5014, 0.0149], ["N", 0.5044, 0.8331, 0.0145], ["N", 0.5032, 0.3374, 0.0144], ["N", 0.6675, 0.6673, 0.0147], ["N", 0.8437, 0.0057, 0.0127], ["N", 0.6653, 0.1673, 0.014], ["N", 0.8329, 0.5004, 0.0146], ["N", 0.0054, 0.8384, 0.0129], ["N", 0.9989, 0.3338, 0.0154], ["Ga", 0.1669, 0.6671, 0.0567], ["Ga", 0.3351, 0.0006, 0.0569], ["Ga", 0.1673, 0.1671, 0.0566], ["Ga", 0.3336, 0.5004, 0.0573], ["Ga", 0.5004, 0.8335, 0.057], ["Ga", 0.5006, 0.3338, 0.0571], ["Ga", 0.6664, 0.6665, 0.0573], ["Ga", 0.8358, 0.0014, 0.0564], ["Ga", 0.6657, 0.1665, 0.0567], ["Ga", 0.8328, 0.4996, 0.0572], ["Ga", 0.0012, 0.8348, 0.0564], ["Ga", 0.9996, 0.3332, 0.0575], ["N", 0.0, 0.5, 0.0711], ["N", 0.1667, 0.8333, 0.0711], ["N", 0.0, 0.0, 0.0711], ["N", 0.1667, 0.3333, 0.0711], ["N", 0.3333, 0.6667, 0.0711], ["N", 0.3333, 0.1667, 0.0711], ["N", 0.5, 0.5, 0.0711], ["N", 0.6667, 0.8333, 0.0711], ["N", 0.5, 0.0, 0.0711], ["N", 0.6667, 0.3333, 0.0711], ["N", 0.8333, 0.6667, 0.0711], ["N", 0.8333, 0.1667, 0.0711], ["Ga", 0.0, 0.5, 0.1141], ["Ga", 0.1667, 0.8333, 0.1141], ["Ga", 0.0, 0.0, 0.1141], ["Ga", 0.1667, 0.3333, 0.1141], ["Ga", 0.3333, 0.6667, 0.1141], ["Ga", 0.3333, 0.1667, 0.1141], ["Ga", 0.5, 0.5, 0.1141], ["Ga", 0.6667, 0.8333, 0.1141], ["Ga", 0.5, 0.0, 0.1141], ["Ga", 0.6667, 0.3333, 0.1141], ["Ga", 0.8333, 0.6667, 0.1141], ["Ga", 0.8333, 0.1667, 0.1141], ["N", 0.1667, 0.6667, 0.1282], ["N", 0.3333, 1.0, 0.1282], ["N", 0.1667, 0.1667, 0.1282], ["N", 0.3333, 0.5, 0.1282], ["N", 0.5, 0.8333, 0.1282], ["N", 0.5, 0.3333, 0.1282], ["N", 0.6667, 0.6667, 0.1282], ["N", 0.8333, 1.0, 0.1282], ["N", 0.6667, 0.1667, 0.1282], ["N", 0.8333, 0.5, 0.1282], ["N", 0.0, 0.8333, 0.1282], ["N", 1.0, 0.3333, 0.1282], ["Ga", 0.1667, 0.6667, 0.1712], ["Ga", 0.3333, 1.0, 0.1712], ["Ga", 0.1667, 0.1667, 0.1712], ["Ga", 0.3333, 0.5, 0.1712], ["Ga", 0.5, 0.8333, 0.1712], ["Ga", 0.5, 0.3333, 0.1712], ["Ga", 0.6667, 0.6667, 0.1712], ["Ga", 0.8333, 1.0, 0.1712], ["Ga", 0.6667, 0.1667, 0.1712], ["Ga", 0.8333, 0.5, 0.1712], ["Ga", 0.0, 0.8333, 0.1712], ["Ga", 1.0, 0.3333, 0.1712], ["N", 0.0, 0.5, 0.1853], ["N", 0.1667, 0.8333, 0.1853], ["N", 0.0, 0.0, 0.1853], ["N", 0.1667, 0.3333, 0.1853], ["N", 0.3333, 0.6667, 0.1853], ["N", 0.3333, 0.1667, 0.1853], ["N", 0.5, 0.5, 0.1853], ["N", 0.6667, 0.8333, 0.1853], ["N", 0.5, 0.0, 0.1853], ["N", 0.6667, 0.3333, 0.1853], ["N", 0.8333, 0.6667, 0.1853], ["N", 0.8333, 0.1667, 0.1853], ["Ga", 0.0, 0.5, 0.2283], ["Ga", 0.1667, 0.8333, 0.2283], ["Ga", 0.0, 0.0, 0.2283], ["Ga", 0.1667, 0.3333, 0.2283], ["Ga", 0.3333, 0.6667, 0.2283], ["Ga", 0.3333, 0.1667, 0.2283], ["Ga", 0.5, 0.5, 0.2283], ["Ga", 0.6667, 0.8333, 0.2283], ["Ga", 0.5, 0.0, 0.2283], ["Ga", 0.6667, 0.3333, 0.2283], ["Ga", 0.8333, 0.6667, 0.2283], ["Ga", 0.8333, 0.1667, 0.2283], ["N", 0.1667, 0.6667, 0.2424], ["N", 0.3333, 1.0, 0.2424], ["N", 0.1667, 0.1667, 0.2424], ["N", 0.3333, 0.5, 0.2424], ["N", 0.5, 0.8333, 0.2424], ["N", 0.5, 0.3333, 0.2424], ["N", 0.6667, 0.6667, 0.2424], ["N", 0.8333, 1.0, 0.2424], ["N", 0.6667, 0.1667, 0.2424], ["N", 0.8333, 0.5, 0.2424], ["N", 0.0, 0.8333, 0.2424], ["N", 1.0, 0.3333, 0.2424], ["H", 0.3333, 1.0, 0.2648], ["H", 0.1667, 0.1667, 0.2648], ["H", 0.3333, 0.5, 0.2648], ["H", 0.5, 0.8333, 0.2648], ["H", 0.6667, 0.6667, 0.2648], ["H", 0.6667, 0.1667, 0.2648], ["H", 0.8333, 0.5, 0.2648], ["H", 0.0, 0.8333, 0.2648], ["H", 1.0, 0.3333, 0.2648], ["Ti", 0.4209, 0.3788, 0.7332], ["Ti", 0.1173, 0.0007, 0.8663], ["O", 0.898, 0.656, 0.7523], ["N", 0.292, 0.3203, 0.6983], ["O", 0.9496, 0.4784, 0.8384], ["O", 0.6993, 0.8426, 0.9609], ["O", 0.8226, 0.6723, 0.9616], ["O", 0.6617, 0.8261, 0.6596], ["O", 0.2253, 0.8771, 0.9605], ["O", 0.1607, 0.8993, 0.7637], ["O", 0.1563, 0.6682, 0.9195], ["Ti", 0.3204, 0.808, 0.9407], ["O", 0.6155, 0.501, 0.749], ["Ti", 0.6103, 0.0506, 0.7356], ["O", 0.2297, 0.5436, 0.7085], ["O", 0.1115, 0.1471, 0.8986], ["Ti", 0.9777, 0.4333, 0.8023], ["O", 0.4844, 0.9674, 0.6586], ["O", 0.4999, 0.5321, 0.6543], ["O", 0.246, 0.741, 0.8646], ["O", 0.6086, 0.9024, 0.8548], ["O", 0.9249, 0.6189, 0.88], ["Ti", 0.425, 0.6904, 0.7347], ["O", 0.3656, 0.189, 0.6552], ["O", 0.4866, 0.4904, 0.9591], ["Ti", 0.9672, 0.6536, 0.8337], ["O", 0.635, 0.3943, 0.8547], ["Al", 0.5148, 0.3547, 0.9405], ["Ti", 0.2964, 0.0474, 0.744], ["N", 0.3747, 0.9019, 0.8193], ["Ti", 0.4382, 0.885, 0.8651], ["Ti", 0.5073, 0.2075, 0.6811], ["Ti", 0.4592, 0.5448, 0.8352], ["O", 0.6043, 0.1234, 0.6996], ["O", 0.1622, 0.4713, 0.7975], ["Ti", 0.2843, 0.7169, 0.8032], ["O", 0.9173, 0.9712, 0.8635], ["O", 0.0657, 0.8323, 0.8497], ["Al", 0.9181, 0.0186, 0.9016], ["Ti", 0.6182, 0.9069, 0.932], ["N", 0.0133, 0.4972, 0.755], ["N", 0.3302, 0.6586, 0.9583], ["O", 0.5652, 0.7154, 0.919], ["O", 0.7685, 0.0366, 0.7147], ["O", 0.2804, 0.4721, 0.913], ["O", 0.8423, 0.4647, 0.7064], ["Al", 0.271, 0.3309, 0.8928], ["O", 0.8687, 0.8469, 0.9139], ["O", 0.452, 0.0436, 0.7511], ["O", 0.7564, 0.7188, 0.7086], ["O", 0.3298, 0.4137, 0.8583], ["Ti", 0.342, 0.4849, 0.6808], ["O", 0.6162, 0.657, 0.8557], ["Al", 0.597, 0.8294, 0.7906], ["O", 0.3383, 0.2247, 0.7549], ["Ti", 0.8365, 0.4565, 0.746], ["Ti", 0.4055, 0.0754, 0.8306], ["O", 0.9639, 0.5078, 0.6554], ["O", 0.9914, 0.2907, 0.691], ["O", 0.4959, 0.6169, 0.703], ["Ti", 0.0754, 0.4663, 0.6825], ["O", 0.7783, 0.112, 0.6543], ["O", 0.3721, 0.2756, 0.9128], ["O", 0.5652, 0.2127, 0.8096], ["Ti", 0.7345, 0.7101, 0.9341], ["O", 0.1479, 0.3613, 0.9623], ["O", 0.1692, 0.7525, 0.7152], ["O", 0.3534, 0.4927, 0.7505], ["O", 0.2597, 0.1062, 0.8422], ["N", 0.2075, 0.4818, 0.6509], ["N", 0.3001, 0.7125, 0.7624], ["O", 0.0672, 0.0486, 0.6553], ["O", 0.0783, 0.04, 0.9571], ["O", 0.7365, 0.3264, 0.9046], ["O", 0.6588, 0.3416, 0.9585], ["O", 0.4741, 0.8568, 0.712], ["Ti", 0.3075, 0.8753, 0.6888], ["O", 0.2031, 0.8151, 0.6568], ["Ti", 0.8279, 0.3243, 0.9398], ["O", 0.8692, 0.2395, 0.8057], ["O", 0.8011, 0.178, 0.9608], ["Ti", 0.7424, 0.4699, 0.8875], ["Al", 0.8054, 0.4877, 0.6707], ["O", 0.9804, 0.3515, 0.9159], ["Ti", 0.7049, 0.1902, 0.7899], ["N", 0.3039, 0.0376, 0.7012], ["Al", 0.6475, 0.6685, 0.6763], ["Ti", 0.7334, 0.8463, 0.848], ["Ti", 0.2198, 0.0867, 0.9323], ["Ti", 0.1067, 0.7183, 0.7528], ["O", 0.9735, 0.4773, 0.9609], ["O", 0.372, 0.1848, 0.9599], ["O", 0.5137, 0.4581, 0.8086], ["Ti", 0.6577, 0.9906, 0.6781], ["O", 0.055, 0.0723, 0.7137], ["O", 0.777, 0.6239, 0.6573], ["O", 0.8052, 0.6166, 0.819], ["O", 0.4462, 0.6911, 0.8121], ["O", 0.4701, 0.0614, 0.8658], ["O", 0.534, 0.3328, 0.7066], ["Ti", 0.1858, 0.1192, 0.6858], ["Al", 0.4182, 0.5797, 0.9371], ["Ti", 0.1262, 0.4729, 0.9368], ["O", 0.768, 0.0251, 0.9111], ["O", 0.665, 0.3305, 0.6555], ["Ti", 0.655, 0.4264, 0.8164], ["O", 0.7861, 0.4074, 0.7889], ["N", 0.1813, 0.9437, 0.9006], ["Ti", 0.119, 0.7519, 0.8889], ["O", 0.6348, 0.9991, 0.7782], ["O", 0.0877, 0.6705, 0.8013], ["O", 0.7443, 0.852, 0.8093], ["O", 0.5108, 0.9541, 0.9588], ["O", 0.7325, 0.234, 0.7496], ["Al", 0.9575, 0.1576, 0.7179], ["O", 0.0447, 0.2691, 0.7484], ["Ti", 0.7369, 0.6794, 0.7455], ["O", 0.6494, 0.5135, 0.9153], ["O", 0.5953, 0.7494, 0.7563], ["O", 0.4474, 0.865, 0.9073], ["Ti", 0.1621, 0.4457, 0.7561]]}, "definitions": "The barrier for holes is the channel's valence edge less the insulator's, and that for electrons is the insulator's conduction edge less the channel's. By our own rule, the glass's valence edge passes over one filled level for every 20 anions, which in oxides usually puts it 0.2 to 0.7 eV under the highest, and with nitrogen can put it further. Its conduction edge passes over up to as many empty levels that are spread over fewer than ten atoms.", "run_times": ["r²SCAN and HSE06 on the channel's crystal (4 atoms): 11 s on 16 vCPUs (Intel Xeon).", "melt, quench and vibrations of the glass with PET-MAD, 6 runs (112 atoms): 1,138 to 1,196 s each on 4 vCPUs (Intel Xeon).", "r²SCAN relaxation of the glass in the DFT code, 6 runs (112 atoms): 337 to 763 s each on 16 vCPUs (AMD EPYC, Intel Xeon).", "levels of the glass in the DFT code, once with HSE06 and twice with dielectric-dependent PBE0, 6 runs (112 atoms): 339 to 1,018 s each on 16 vCPUs (AMD EPYC).", "melt and quench of the insulator on the channel with PET-MAD, 10 runs (289 atoms): 732 to 1,384 s each on 16 vCPUs (AMD EPYC, Intel Xeon).", "r²SCAN relaxation of the stack in the DFT code, 10 runs (379 atoms): 357 to 1,357 s each on 16 vCPUs (AMD EPYC, Intel Xeon)."]}